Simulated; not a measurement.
{"formula": "SnN2Se2", "space_group": "C2/m", "property": "surface energy and band edges", "of": {"face": "(1 1 0)", "termination": "Se, with N at 1.03 Å beneath it as cut"}, "method": {"name": "r²SCAN+rVV10 on a slab", "program": "dft"}, "notes": ["The cut breaks 5.3 Sn–Se (2.71 Å) bonds per nm², for the two new faces together.", "The slab is bare and stoichiometric. A learned potential (PET-OMat) chose its cut and starting positions, from which r²SCAN+rVV10 relaxed it.", "The values leave out spin–orbit coupling."], "caution": "Some of these results are doubtful; see the notes after them.", "values": {"surface_energy_J_per_m2": null, "ionisation_energy_eV": null, "electron_affinity_eV": null}, "structure": {"cell": {"a": 6.612, "b": 3.814, "c": 9.873, "beta": 97.88}, "sites": [["Sn", "2a", 0, 0, 0], ["N", "4i", 0.0544, 0, 0.463], ["Se", "4i", 0.3662, 0, 0.1611]], "relaxed_in": "r²SCAN+rVV10", "starting_structure": "a calculated one from the Alexandria database", "slab": {"atoms": 25, "thickness_A": 16.5, "surface_cell": {"a": 3.82, "b": 9.87, "gamma": 96.8}}}, "ground_state": {"method": "r²SCAN+rVV10", "program": "dft", "energy_above_hull_meV_per_atom": 16, "magnetic_order": "none"}, "notes_on_the_results": {"notes": ["More than 3.5 Å below the face, neighbouring atoms move 0.9 Å against each other as the slab relaxes, so it may no longer be a piece of this crystal. So its figures are unreliable, and none is given as a value.", "The remaining notes are on the crystal's structure and ground state.", "At its size, the gap in r²SCAN+rVV10 is typically 20 to 40% too narrow, by our tests, and can be under half the real one."], "on_the_method": {"known_error": "None applies, since it gives no value."}}, "run_times": {"this_property": ["The learned potential PET-OMat, first guess at the structure, which DFT may not use (5 atoms): 9 s on 4 vCPUs (AMD EPYC).", "The learned potential PET-OMat, screening and relaxations of candidate slabs, 3 runs (at most 128 atoms): from 55 s (1 face) to 5.1 min (14 faces) on 16 vCPUs (AMD EPYC), summing to 7.4 min.", "r²SCAN+rVV10 single point, 8 runs: from 8 s (5 atoms, 108 k-points) to 37 s (25 atoms, 8 k-points, cell with vacuum) on 4 vCPUs (Intel Xeon), summing to 2.4 min.", "r²SCAN+rVV10 single point, 3 runs (18 k-points, cell with vacuum): from 16 s (25 atoms) to 28 s (35 atoms) on 16 vCPUs (Intel Xeon), summing to 62 s.", "r²SCAN+rVV10 relaxation in a fixed cell, 5 runs (cell with vacuum): from 10 s (15 atoms, 25 k-points, 2 steps) to 1.9 min (25 atoms, 10 k-points, 19 steps) on 16 vCPUs, summing to 3.2 min.", "r²SCAN+rVV10 single point with band energies, 2 runs (cell with vacuum): 18 s (15 atoms, 36 k-points, bands at 34 k-points) and 42 s (35 atoms, 18 k-points, bands at 21 k-points) on 16 vCPUs (Intel Xeon).", "r²SCAN+rVV10 single point with band energies, 2 runs (5 atoms, bands at 1 k-point): 7 s (72 k-points) and 9 s (144 k-points) on 4 vCPUs (Intel Xeon).", "HSE06 single point with band energies (5 atoms, 144 k-points, bands at 3 k-points): 8 s on 16 vCPUs (AMD EPYC).", "HSE06 single point, 2 runs (cell with vacuum): 19 s (10 atoms, 16 k-points) and 33 s (25 atoms, 8 k-points) on 16 vCPUs.", "Together these used 3.8 vCPU-hours.", "These runs were for 3 cuts of its faces together."]}}